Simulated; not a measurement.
{"formula": "ZnPdF6", "space_group": "R-3", "property": "point defect", "of": {"defect": "Pd vacancy"}, "method": {"name": "r²SCAN supercell at one k-point, searched from several starting structures in PBEsol, corrected for its size, and set against HSE06's band edges", "program": "VASP 6.6.1, with our DFT code for the band edges and the permittivity, and pydefect 0.10.1 for the correction"}, "notes": ["Charges from +2 to −4 were calculated, in a supercell of 64 atoms whose images lie 9.9 Å apart. There, at one mean-value k-point, away from Γ, VASP relaxed 36 defect structures with PBEsol, and then, with r²SCAN, the best at each charge that the defect held. A relaxation stops, often at its first step in the second functional, once it is predicted to gain under 4 meV more in the first or 8 meV in the second, and that gain is counted. One that runs out of steps may have up to 50 meV left. The size correction (after Kumagai and Oba) uses a static permittivity of 6.0 to 7.0 by axis.", "F₂ is taken as no richer than at 1000 K and 1 bar, and all else is at 0 K.", "The remaining notes are on the crystal's structure and ground state.", "In our tests on compounds of Rh, Ir, Pd, Pt or Au with oxygen or a halogen, the gap in r²SCAN was typically 30 to 50% narrower than HSE06's, which may itself be too wide."], "caution": "Some of these results are doubtful; see the notes after them.", "values": {"host_band_gap_eV": 3.87, "stable_charges": [0, -1, -3], "further_charges_may_be_stable": true, "transition_levels": [{"charges": "0/-1", "above_valence_band_eV": 1.94, "below_conduction_band_eV": 1.93}, {"charges": "-1/-3", "above_valence_band_eV": 3.62, "below_conduction_band_eV": 0.24}], "formation_energy_with_fermi_level_at_valence_band_top_eV": {"0": 7.21, "-1": 9.14, "-2": 12.78, "-3": 16.39, "-4": 20.8}, "formation_energy_with_fermi_level_in_mid_gap_eV": 7.21, "growth_for_these_energies": {"favours_the_defect": "most", "chemical_potentials_from_elements_at_0_K_eV": {"Pd": -3.08}, "in_equilibrium_with": ["F₂ gas at 1000 K and 1 bar", "solid ZnF₂ from the Materials Project"]}, "opposite_growth": {"chemical_potentials_from_elements_at_0_K_eV": {"Pd": -1.41}, "in_equilibrium_with": ["solid ZnF₂ from the Materials Project", "solid PdF₃ from our own calculations"], "adds_to_formation_energy_eV": 1.67}, "unpaired_electrons": {"0": 4, "-1": null, "-3": 1}, "capture_of_a_carrier": {"charge_before": -1, "captures": "hole", "zero_phonon_line_eV": 1.94, "relaxation_energy_eV": 0.61, "mean_phonon_energy_meV": 11, "huang_rhys_factor": 53.5, "classical_barrier_to_nonradiative_capture_eV": 0.73, "emission_peak_if_radiative_eV": 1.33, "emission_width_at_300_K_eV": 0.42}}, "structure": {"cell": {"a": 4.954, "c": 13.646}, "sites": [["Zn", "3a", 0, 0, 0], ["Pd", "3b", 0, 0, 0.5], ["F", "18f", 0.0102, 0.3594, 0.2485]], "relaxed_in": "r²SCAN", "starting_structure": "a measured one from the Crystallography Open Database"}, "ground_state": {"method": "r²SCAN", "program": "our DFT code", "energy_above_hull_meV_per_atom": 0, "magnetic_order": "none"}, "notes_on_the_results": {"notes": ["Aligned by the mean electrostatic potential, HSE06's valence-band top lies 1.31 eV below r²SCAN's, and its conduction-band bottom 0.46 eV above r²SCAN's, whose gap is 2.09 eV with the supercell's settings. Unless it is said below, a deep level stays put while those edges move, so its depth changes by that edge's shift.", "The level (−1/−3) takes more than one electron at once, but there the charge −2 lies 0.02 eV higher, so near that a negative U isn't shown.", "At a charge of −3, with one unpaired electron and 90% of the atoms' spin on six F, its 6 nearest F (at first 1.92 Å away) move about 0.2 Å outwards. At a charge of −1, with three unpaired electrons and 92% of the atoms' spin on six F, its 6 nearest F (at first 1.92 Å away) move by up to 0.2 Å outwards and 0.2 Å inwards. At a charge of 0, with four unpaired electrons and 94% of the atoms' spin on six F, its 6 nearest F (at first 1.92 Å away) move by up to 0.1 Å outwards and 0.4 Å inwards.", "At a charge of −1 the defect can capture a hole from the valence-band top, which frees 1.94 eV. The atoms then move, by 7.9 amu^½ Å in mass-weighted distance, and give 0.61 eV to phonons, so the emission peaks at 1.33 eV. Of that relaxation, 0.16 eV is the correction for the cell's size, mostly for the ions' polarisation beyond it. The motion and its forces are only those within the cell. By the forces that set off that motion, the phonons' mean energy is 11 meV, and so the Huang–Rhys factor is 53. That makes the band 0.20 eV wide at half its height in the cold, and 0.42 eV at 300 K. The two states' parabolas cross 0.73 eV up, which is the classical barrier to capture without light. Any error in HSE06's gap passes into these energies. Stiff modes rule the phonons' mean energy, so the Huang–Rhys factor is a lower bound. The hole is taken from its band's edge, though by this method it first traps itself in this crystal, by 0.36 eV, which would lower the zero-phonon line by as much. In our tests in GaN, this method's emission peaks were 0.15 to 0.9 eV too low.", "At a charge of 0 at least one starting structure didn't settle, or rearranged the whole cell, and is left out. At a charge of −2 or above, the vacancy's holes can bond the anions around it in many ways. So further starting structures brought those anions together, or moved one towards the empty site. The most promising new structures, if any, were also relaxed in r²SCAN, and count where it finds them clearly lower. A still lower one isn't ruled out. The spin isn't settled, since with one unpaired electron the charge of −1 lies only about 0.01 eV higher than with three. That near the conduction-band bottom, and at so high a charge, (−1/−3) may not lie in the gap at all, given the error of the correction for the cell's size.", "The closed shell at a charge of −4 didn't come out stable, but may be, since in r²SCAN the size correction and the valence-band top's move to HSE06's come to over two thirds of its level's height.", "At a charge of −4, where it isn't stable, the last carriers may be the band's own, which only so small a cell holds near the defect. The size correction reaches 6.5 eV, so the energy at a charge of −2, −3 and −4 is less sure. The level (−1/−3) lies inside r²SCAN's own conduction band, and would leave the gap if it moved with that edge to HSE06's. By this method, the last electron at a charge of −3 is bound hardly more deeply, if at all, than one that traps itself in the perfect crystal, which gains 0.69 eV with its self-interaction avoided. So it may belong or pass to the host, and that charge may not be stable. Each charge's spin was chosen at a k-point that splits degenerate levels, and in PBEsol unless another came close there, so a higher one may be the true one. In such a compound of Pd, HSE06's gap may be too wide as well as too narrow, and the levels' depths err with it. The edges' error also passes into the formation energies of charged states, and of those with a shallow or localised carrier."], "on_the_method": {"known_error": "This sort of defect wasn't checked systematically, but donors' levels deeper than 0.1 eV were 0.4 eV from measured ones on average, and anion vacancies' 0.6 eV; formation energies were 0.5 eV off for Schottky and Frenkel pairs, nearly all in halides, and a like calculation of neutral oxygen vacancies was 0.8 eV off."}}, "run_times": {"this_property": ["Our DFT code, r²SCAN single point (8 atoms, 100 k-points): 5 s on 4 vCPUs (AMD EPYC).", "Our DFT code, HSE06 single point with band energies (8 atoms, 100 k-points, bands at 1 k-point): 22 s on 16 vCPUs (AMD EPYC).", "Our DFT code, r²SCAN single point with band energies (8 atoms, 6×6×6 k-mesh, bands at 4 k-points): 6 s on 4 vCPUs (AMD EPYC).", "Our DFT code, r²SCAN DFPT Γ-point phonons, permittivity and Born charges with their ground state (8 atoms, 196 k-points, further k-points of its own for the field's response): 17 s on 16 vCPUs (AMD EPYC).", "pydefect, finite-size charge corrections, 32 runs: 1 to 3 s each on 4 vCPUs, summing to 68 s.", "Its runs, timed or not, include those on the perfect crystal, and any on an element, but not those behind its hull of competing phases."]}}